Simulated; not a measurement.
{"formula": "Mg5TaPt6", "space_group": "Cmmm", "property": "relaxed structure and formation energy", "method": {"name": "r²SCAN", "program": "our DFT code", "known_error": "On alloys and other crystals with few anions or none in our tests, it missed measured formation enthalpies by 0.05 eV per atom and volumes by 1.5% on average. Its competing phases and elements may have used any of our builds. Put on one zero, their energies agreed within 0.13 meV per atom in nine of ten, but about one magnetic run in fifty ended in another state."}, "notes": ["The values with spin–orbit coupling rest on a further run, with no atom moved. All the others leave it out. In our tests on six compounds, our DFT code and VASP differed by 0.01 eV per atom on average in the coupling's effect on the formation energy.", "The hull is built from a list of measured and predicted phases of these elements, in the same method. Most of those were relaxed by a learned potential and then loosely by DFT, which in a few left the potential's cell as it was.", "In our tests the cohesive energies of 22 transition metals missed by 0.4 eV per atom on average, and a compound carries its elements' errors in proportion.", "The states at the Fermi level are averaged over about 0.1 eV.", "A label such as Mg1 counts that element's sites, in the structure's order.", "The formation energy is relative to hcp Mg, bcc Ta and fcc Pt.", "Our list of phases has no other structure of this formula, so none was compared."], "values": {"formation_energy_eV_per_atom": -0.849, "energy_above_hull_meV_per_atom": 26, "cohesive_energy_eV_per_atom": 5.06, "band_gap_eV": 0.0, "states_at_fermi_level_per_eV_per_atom": 0.32, "unenhanced_sommerfeld_coefficient_mJ_per_K2_per_mol_of_atoms": 0.76, "density_g_per_cm3": 12.82, "volume_Å3_per_atom": 15.9, "magnetic_order": "none", "formation_energy_with_spin_orbit_eV_per_atom": -0.819, "band_gap_with_spin_orbit_eV": 0.0, "states_at_fermi_level_with_spin_orbit_per_eV_per_atom": 0.32, "dimensions_of_bonding": 3, "is_polar": false, "nearest_neighbours_Å": {"Mg–Pt": 2.67, "Ta–Pt": 2.68}, "neighbours": {"Mg1": "8 Pt (4 at 2.67 and 4 at 2.76 Å) and 2 Ta at 2.95 Å", "Mg2": "8 Pt (4 at 2.74, 2 at 2.78 and 2 at 2.82 Å) and 6 Mg (2 at 2.96, 2 at 3.27 and 2 at 3.29 Å)", "Mg3": "8 Pt (4 at 2.75, 2 at 2.77 and 2 at 2.81 Å) and 4 Mg (2 at 2.96 and 2 at 3.17 Å)", "Ta": "8 Pt (4 at 2.68 and 4 at 2.73 Å) and 2 Mg at 2.95 Å", "Pt1": "2 Ta at 2.73 Å, 6 Mg (2 at 2.76, 2 at 2.78 and 2 at 2.81 Å) and 6 Pt (1 at 2.89, 1 at 3.02 and 4 at 3.22 Å)", "Pt2": "7 Mg at 2.67 to 2.82 Å, 1 Ta at 2.68 Å and 4 Pt (1 at 2.94, 1 at 2.97 and 2 at 3.22 Å)"}, "lowest_mixture_of_other_formulas": [{"formula": "MgPt", "space_group": "P4/mmm", "share_of_atoms": 0.667, "formation_energy_eV_per_atom": -0.912, "structure_is_by_analogy": true}, {"formula": "MgTaPt2", "space_group": "P4/mmm", "share_of_atoms": 0.333, "formation_energy_eV_per_atom": -0.8, "structure_is_from": "Alexandria"}], "energy_above_that_mixture_meV_per_atom": 26}, "structure": {"cell": {"a": 4.629, "b": 13.954, "c": 5.909}, "sites": [["Mg", "2a", 0, 0, 0], ["Mg", "4i", 0, 0.3325, 0], ["Mg", "4j", 0, 0.3275, 0.5], ["Ta", "2d", 0, 0, 0.5], ["Pt", "4l", 0, 0.5, 0.2554], ["Pt", "8n", 0, 0.1599, 0.2489]], "relaxed_in": "r²SCAN", "before_relaxation": {"source": "a calculated one from the Alexandria database", "space_group": "Cmmm", "cell": {"a": 4.537, "b": 13.598, "c": 6.352}, "sites": [["Mg", "2a", 0, 0, 0], ["Mg", "4i", 0, 0.3343, 0], ["Mg", "4j", 0, 0.3282, 0.5], ["Ta", "2d", 0, 0, 0.5], ["Pt", "4l", 0, 0.5, 0.2614], ["Pt", "8n", 0, 0.1613, 0.2494]]}}, "notes_on_the_results": {"notes": ["DFT reaches this structure both by itself and after a learned potential has taken the relaxation's first steps. No distortion of lower symmetry was looked for, except any that an order of spins or orbitals brings, so the crystal may be unstable against one.", "No lower state came from starting with parallel or opposed spins."]}, "run_times": {"relaxation_and_ground_state": ["The learned potential PET-MAD, first guess at the structure, which DFT may not use (12 atoms): 7 s on 4 vCPUs (AMD EPYC).", "Our DFT code, r²SCAN single point, 8 runs (12 atoms): from 13 s (48 k-points, spin-polarised) to 31 s (162 k-points, spin-polarised, light settings) on 4 vCPUs (Intel Xeon), summing to 2.7 min.", "Our DFT code, r²SCAN single point, 5 runs: from 8 s (12 atoms, 480 k-points) to 25 s (24 atoms, 96 k-points, spin-polarised, light settings) on 16 vCPUs (Intel Xeon), summing to 91 s.", "Our DFT code, r²SCAN relaxation, 4 runs (12 atoms): from 7 s (200 k-points, 4 steps) to 15 s (480 k-points, 4 steps) on 16 vCPUs (Intel Xeon), summing to 43 s.", "Our DFT code, r²SCAN relaxation (12 atoms, 72 k-points, 5 steps): 18 s on 4 vCPUs (Intel Xeon).", "Our DFT code, r²SCAN single point with band energies (12 atoms, 240 k-points, bands at 214 k-points): 12 s on 16 vCPUs (Intel Xeon).", "Our DFT code, r²SCAN single point with density of states (12 atoms, 135 k-points, 1,080-point k-mesh for the density of states): 17 s on 16 vCPUs (Intel Xeon).", "Our DFT code, r²SCAN+SOC single point with density of states (12 atoms, 135 k-points, 1,080-point k-mesh for the density of states): 39 s on 16 vCPUs (Intel Xeon).", "Together these used 66 vCPU-minutes."]}}